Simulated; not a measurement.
{"formula": "AgCd2GaSe4", "space_group": "I-42m", "property": "second-order optical susceptibility", "method": {"name": "r²SCAN perturbation theory to third order, for the electrons at low frequency with the ions held, on the structure from r²SCAN+rVV10", "program": "The DFT code, with our own scripts for the figures over directions", "known_error": "In our tests on CdTe, ZnGeP₂, GaAs and ZnO, whose gaps in r²SCAN are under 1.5 eV, the largest entries were 1.2, 1.2, 1.35 and 3.2 times those measured with infrared light (ZnO's by Zu et al., arXiv:2304.14532), and a smaller entry was far rougher."}, "notes": ["The response has local fields but no excitons, and keeps r²SCAN's own gap, which is about 0.9 eV on its k-mesh, though a mesh can miss the band edges.", "d is half of χ⁽²⁾, in Voigt's notation with x, y and z along a, b and c. Symmetry, and Kleinman's at low frequency, gives the entries that aren't listed, and all change sign in the inverted crystal.", "A powder's d is Kurtz and Perry's root mean square over orientations, which ignores phase matching. The largest d is a size, without its sign.", "A direction in square brackets is a lattice vector's.", "The remaining notes are on the crystal's structure and ground state.", "r²SCAN+rVV10 puts Cu's and Ag's filled d levels too high, so such a compound's gap is typically 0.6 to 1.1 eV too narrow, and can close."], "structure": {"cell": {"a": 6.053, "c": 11.533}, "sites": [["Ag", "2a", 0, 0, 0], ["Cd", "4d", 0, 0.5, 0.25], ["Ga", "2b", 0, 0, 0.5], ["Se", "8i", 0.2334, 0.2334, 0.383]], "relaxed_in": "r²SCAN+rVV10", "starting_structure": "a calculated one from the Alexandria database"}, "values": {"powder_d_pm_per_V": 28.9, "largest_d_with_pump_and_harmonic_polarised_alike_pm_per_V": 39.5, "light_polarised_for_that_d": "along [221]", "d_pm_per_V": {"d14": -34.2}, "refractive_indices_for_light_polarised": {"across c": 2.662, "along c": 2.645}, "miller_ratio_pm_per_V": 0.13}, "ground_state": {"method": "r²SCAN+rVV10", "program": "dft", "energy_above_hull_meV_per_atom": 2, "magnetic_order": "none"}, "notes_on_the_results": {"notes": ["Miller's ratio is the powder's d over the cube of the mean linear susceptibility. The run bounds its own numerical error at 0.02 pm/V in an entry of d."]}, "run_times": {"this_property": ["r²SCAN DFPT Raman tensors and χ⁽²⁾ with their ground state (8 atoms, 4×4×4 k-mesh, 7×7×7 k-mesh for the density and further k-points of its own for the field's response): 11 min on 16 vCPUs (AMD EPYC)."]}}